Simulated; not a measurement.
{"formula": "La3CuIn3Ge2", "space_group": "P-62m", "property": "plasma frequency and Fermi velocity", "method": {"name": "r²SCAN", "program": "The DFT code and BoltzTraP2 26.3.1", "known_error": "In our tests on 28 metals, its plasma frequencies missed the measured ones by 13% in the median and were mostly too high, most of all in the magnets Fe and FeSn, at 1.7 and 2.6 times the measured."}, "notes": ["BoltzTraP2 interpolated the bands from 96 irreducible k-points. The sums over the Fermi surface are at 300 K, without spin–orbit coupling. The plasma frequency is Drude's, unscreened. All electrons are taken to have one mean free path λ, which isn't calculated. Correlations that make electrons heavier are left out."], "structure": {"cell": {"a": 7.625, "c": 4.439}, "sites": [["La", "3f", 0.4028, 0, 0], ["Cu", "1a", 0, 0, 0], ["In", "3g", 0.7646, 0, 0.5], ["Ge", "2d", "1/3", "2/3", 0.5]], "relaxed_in": "r²SCAN", "starting_structure": "a calculated one from the Alexandria database"}, "values": {"plasma_frequency_eV": 2.66, "rms_fermi_velocity_1e5_m_per_s": 3.45, "resistivity_times_mean_free_path_1e-16_ohm_m2": 26.1, "lowest_plasma_frequency_eV": 2.59, "highest_plasma_frequency_eV": 2.69, "resistivity_times_mean_free_path_along_best_axis_1e-16_ohm_m2": 25.1, "resistivity_times_mean_free_path_along_worst_axis_1e-16_ohm_m2": 28.1}, "ground_state": {"method": "r²SCAN", "program": "dft", "energy_above_hull_meV_per_atom": 37, "magnetic_order": "none"}, "notes_on_the_results": {"notes": ["The plasma frequency is 2.69 eV in the ab plane and 2.59 along c, with a root mean square of 2.66. On their own k-mesh, these sums have 0.56 states per eV and atom at the Fermi level.", "The resistivity times λ is 25.1 × 10⁻¹⁶ Ω m² in the ab plane and 28.1 along c, with a harmonic mean of 26.1."]}, "run_times": {"this_property": ["r²SCAN single point with band energies, 2 runs (9 atoms, 225 k-points): 37 s (bands at 42 k-points) and 38 s (bands at 96 k-points) on 4 vCPUs (AMD EPYC).", "r²SCAN single point with band energies (9 atoms, 225 k-points, bands at 320 k-points): 30 s on 16 vCPUs (AMD EPYC).", "BoltzTraP2, band interpolation and Boltzmann transport, 2 runs (9 atoms, 5 bands): 2 s (42 irreducible k-points) and 2 s (96 irreducible k-points) on 4 vCPUs (Intel Xeon).", "Together these used 13 vCPU-minutes."]}}